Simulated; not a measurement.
{"formula": "CoNi4Ir", "space_group": "P-1", "property": "electric field gradients and quadrupole couplings", "method": {"name": "r²SCAN", "program": "our DFT code", "known_error": "These runs use our DFT code's usual PAW data, as the ground state did."}, "notes": ["The gradients are for atoms at rest. Vzz is the tensor's principal value of largest size. A coupling is the size of eQVzz/h, for the isotope's tabulated quadrupole moment Q (Stone, IAEA, INDC(NDS)-0833, 2021). A site's number counts its element's sites in the structure's order.", "Spin–orbit coupling is left out, which can move the gradients at and beside Ir. In our tests it moved some heavy elements' by next to nothing, and Bi's in Bi₂Se₃ by over half.", "The gradients are those of the magnetic state, whose order, uneven filling of the orbitals or slight distortion can give a site a gradient or an asymmetry that the structure's symmetry forbids. Where it makes a site's atoms differ, the largest is given. An NQR line leaves out the hyperfine field of that order, which would split it.", "The remaining notes are on the crystal's structure and ground state.", "r²SCAN puts the magnetic metals Cr, Fe and Co too low in energy beside many of their compounds, so one that has been made can seem unstable, most of all where that element is among its competing phases.", "The magnetic orders were compared without spin–orbit coupling, which is strong on Ir, and can change which is lowest.", "r²SCAN can give a metal moments that are too large, or that the real one lacks, and can choose the wrong order."], "caution": "Some of these results are doubtful; see the notes after them.", "structure": {"cell": {"a": 5.027, "b": 5.06, "c": 6.324, "alpha": 78.68, "beta": 78.64, "gamma": 60.3}, "sites": [["Co", "2i", 0.1356, 0.1414, 0.1721], ["Ni", "2i", 0.1388, 0.6328, 0.1663], ["Ni", "2i", 0.2461, 0.2524, 0.5002], ["Ni", "2i", 0.2481, 0.7522, 0.4958], ["Ni", "2i", 0.3544, 0.3683, 0.8327], ["Ir", "2i", 0.3598, 0.8657, 0.8304]], "relaxed_in": "r²SCAN", "starting_structure": "a calculated one from the Alexandria database"}, "values": {"sites": {"Co": {"Vzz_1e21_V_per_m2": 0.67, "asymmetry": 0.99, "isotope": "59Co", "quadrupole_coupling_size_MHz": 6.76, "highest_NQR_line_MHz": 1.3}, "Ni1": {"Vzz_1e21_V_per_m2": 2.06, "asymmetry": 0.44, "isotope": "61Ni", "quadrupole_coupling_size_MHz": 8.07, "highest_NQR_line_MHz": 4.16}, "Ni2": {"Vzz_1e21_V_per_m2": -0.92, "asymmetry": 0.75, "isotope": "61Ni", "quadrupole_coupling_size_MHz": 3.61, "highest_NQR_line_MHz": 1.97}, "Ni3": {"Vzz_1e21_V_per_m2": 1.73, "asymmetry": 0.5, "isotope": "61Ni", "quadrupole_coupling_size_MHz": 6.79, "highest_NQR_line_MHz": 3.53}, "Ni4": {"Vzz_1e21_V_per_m2": 2.16, "asymmetry": 0.7, "isotope": "61Ni", "quadrupole_coupling_size_MHz": 8.45, "highest_NQR_line_MHz": 4.56}, "Ir": {"Vzz_1e21_V_per_m2": 1.09, "asymmetry": 0.29, "Vzz_axis": "at 34° to its shortest bond (to Ni)", "isotope": "191Ir", "quadrupole_coupling_size_MHz": 21.6, "highest_NQR_line_MHz": 10.9}}}, "ground_state": {"method": "r²SCAN", "program": "our DFT code", "energy_above_hull_meV_per_atom": 17, "magnetic_order": "ferromagnetic"}, "notes_on_the_results": {"notes": ["At Ir, a coarser mesh of k-points changes the gradient by 23%.", "By Löwdin's projections in our DFT code, Ir's d orbitals hold 8.12 electrons, and dxy + dx²−y² − (dxz + dyz)/2 − dz² is 0.00, with z along the axis of Vzz. These counts move charge from anions to cations, so they compare only between sites with like neighbours, and to about 0.03 electron. A positive imbalance makes Vzz more positive, but uneven p orbitals, which aren't counted, often outweigh it.", "The gradient at Ir is less sure than the known error says.", "The gradient at Ni1, Ni2, Ni3 and Ni4 is less sure than the known error says. In our repeats of gradients over 0.3 × 10²¹ V/m² that passed our other checks, our DFT code's and VASP's sizes differed by over a quarter at 17 of 48 sites of Ni, against 4% of the sites of most other elements.", "At Co, Ni1, Ni2, Ni3 and Ni4, a coarser mesh of k-points may change the gradient by up to a quarter, or by 0.04 × 10²¹ V/m² where it is small.", "Where the asymmetry is near 1, Vzz's sign and axis say little."]}, "run_times": {"this_property": ["Our DFT code, r²SCAN single point with electric field gradients (12 atoms, 1,430 k-points, spin-polarised): 3.9 min on 16 vCPUs (Intel Xeon).", "Our DFT code, r²SCAN single point with electric field gradients on a coarser k-mesh as a check (12 atoms, 700 k-points, spin-polarised): 3.0 min on 16 vCPUs (Intel Xeon).", "Our DFT code, r²SCAN single point (12 atoms, 700 k-points, spin-polarised): 91 s on 16 vCPUs (AMD EPYC).", "Together these used 2.3 vCPU-hours."]}}